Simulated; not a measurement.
{"formula": "V4AlSn", "space_group": "Cmmm", "property": "altermagnetism and spin splitting", "method": {"name": "r²SCAN", "program": "dft", "known_error": "Its classing of a given order agreed with a second analysis for all 137 antiferromagnets in our tests, so it is as sure as the calculated order and structure."}, "notes": ["In the calculated order, spins are opposed in all of the V1–V1 pairs at 2.56 Å and in all of the V1–V2 pairs at 2.58 Å. An element's sites are numbered as they come in the structure. The real crystal's pattern can be another.", "The values leave out spin–orbit coupling.", "The remaining notes are on the crystal's structure and ground state.", "r²SCAN can give a metal moments that are too large, or that the real one lacks, and can choose the wrong order."], "structure": {"cell": {"a": 4.575, "b": 8.813, "c": 4.556}, "sites": [["V", "4i", 0, 0.3157, 0], ["V", "4j", 0, 0.178, 0.5], ["Al", "2a", 0, 0, 0], ["Sn", "2c", 0.5, 0, 0.5]], "relaxed_in": "r²SCAN", "starting_structure": "a calculated one from the Alexandria database"}, "values": {"is_altermagnet": false, "largest_spin_moment_within_a_sphere_μB": 1.4}, "ground_state": {"method": "r²SCAN", "program": "dft", "energy_above_hull_meV_per_atom": 38, "magnetic_order": "antiferromagnetic"}, "notes_on_the_results": {"notes": ["It isn't an altermagnet, since an inversion takes one spin's atoms to the other's, which makes the two spins' bands the same at every k-point. None of the orders that were searched is one."]}}